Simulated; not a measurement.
{"formula": "Pt11In5", "space_group": "P2/m", "property": "Bader charges", "method": {"name": "r²SCAN, with Bader's analysis of the density", "program": "our DFT code", "known_error": "In our tests on over 100 crystals, our DFT code's and VASP's mean charges of an element differed by 0.01 e in the median, and by about 0.3 e at most, in perchlorates, where our DFT code's match a calculation with all the electrons."}, "notes": ["Sites are numbered by element in the order of the structure's list, and are given only where an element's atoms differ by 0.05 e or more.", "A Bader charge is not an oxidation state: in a salt it's usually smaller, and in an alloy it also counts how the atoms share the space.", "Our own script averages the atoms' charges, and gives any maximum of the density on a bond between two like atoms of a non-metal or metalloid to those atoms.", "Electrons between the atoms, as in an electride, count as an atom's unless the density has a maximum there.", "The values leave out spin–orbit coupling."], "structure": {"cell": {"a": 5.693, "b": 4.077, "c": 11.4, "beta": 92}, "sites": [["Pt", "1a", 0, 0, 0], ["Pt", "1c", 0, 0, 0.5], ["Pt", "1d", 0.5, 0, 0], ["Pt", "2m", 0.0204, 0, 0.247], ["Pt", "2m", 0.4835, 0, 0.747], ["Pt", "2n", 0.2482, 0.5, 0.8799], ["Pt", "2n", 0.2747, 0.5, 0.3827], ["In", "1g", 0.5, 0, 0.5], ["In", "2n", 0.2126, 0.5, 0.6394], ["In", "2n", 0.257, 0.5, 0.1262]], "relaxed_in": "r²SCAN", "starting_structure": "a calculated one from the Materials Project"}, "values": {"mean_charges_e": {"Pt": -0.48, "In": 1.05}, "charges_of_unlike_sites_e": {"Pt1": -0.37, "Pt2": -0.62, "Pt3": -0.36, "Pt4": -0.43, "Pt5": -0.51, "Pt6": -0.41, "Pt7": -0.6, "In1": 0.9, "In2": 1.05, "In3": 1.13}, "mean_basin_volumes_Å3": {"Pt": 18.0, "In": 13.3}}, "ground_state": {"method": "r²SCAN", "program": "our DFT code", "energy_above_hull_meV_per_atom": 18, "magnetic_order": "none"}, "run_times": {"this_property": ["Our DFT code, r²SCAN single point with Bader charges (16 atoms, 360 k-points): 23 s on 16 vCPUs (AMD EPYC)."]}}